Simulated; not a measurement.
{"formula": "MnS2", "space_group": "C2/m", "property": "band gap", "method": {"name": "HSE06, without phonons or spin–orbit coupling", "program": "dft", "known_error": "In our tests on 44 magnetic insulators of 3d metals, HSE06 missed the measured gap, mostly an edge of absorption, by 0.7 eV on average, and was usually too wide."}, "notes": ["Whether the gap is direct is judged in the zone of the magnetic cell, which is 4 times as large as the crystal's primitive cell and folds its bands.", "HSE06 can hold up moments and open a false gap in a compound that is really a metal, as many with one d electron or a mixed valence are.", "The remaining notes are on the crystal's structure and ground state.", "A non-collinear magnetic order, of which none was calculated, may be lower.", "r²SCAN+rVV10 can choose the wrong magnetic order, or give one to a crystal that really has none."], "caution": "The crystal's structure or ground state is in some doubt; see the notes after the results.", "values": {"band_gap_eV": 0.7, "gap_type": "indirect", "least_direct_gap_eV": 1.13}, "measured": ["Measured on MnS2 (Pa-3): band gap 2.0 eV (approximate value quoted from Zhou et al.)."], "structure": {"cell": {"a": 5.745, "b": 3.342, "c": 6.083, "beta": 108.34}, "sites": [["Mn", "2a", 0, 0, 0], ["S", "4i", 0.2581, 0, 0.7709]], "relaxed_in": "r²SCAN+rVV10", "starting_structure": "a guess, made by putting other elements into another crystal's structure, and relaxing or resizing it with learned potentials"}, "ground_state": {"method": "r²SCAN+rVV10", "program": "dft", "energy_above_hull_meV_per_atom": 0, "band_gap_eV": 0.42, "magnetic_order": "antiferromagnetic"}, "notes_on_the_results": {"notes": ["The remaining notes are on the crystal's structure and ground state.", "The crystal's structure is within 0.1 Å of space group R-3m.", "In its magnetic order, a distortion shifts atoms by up to 0.02 Å, which is averaged out in the structure that is given."]}, "run_times": {"this_property": ["HSE06 single point with band energies, 2 runs (12 atoms, 30 k-points, bands at 7 k-points, spin-polarised): 24 to 39 s each on 16 vCPUs.", "PBEsol+U single point, 6 runs (12 atoms, 18 k-points, spin-polarised): 6 to 12 s each on 4 vCPUs (Intel Xeon), summing to 59 s.", "PBEsol+U search for the lowest filling of the orbitals (12 atoms, 18 k-points, spin-polarised, light settings): 17 s on 4 vCPUs (Intel Xeon).", "Together these used 22 vCPU-minutes."]}}